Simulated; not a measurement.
{"formula": "Sc2Zn3In", "space_group": "Fmmm", "property": "electric field gradients and quadrupole couplings", "method": {"name": "r²SCAN", "program": "dft", "known_error": "In our tests on 74 crystals, none a known magnet or with a U, 83 quadrupole couplings lay typically 10% from the measured ones, but small ones can be far off, and in four salts with nearly degenerate d orbitals Fe's Mössbauer splittings were mostly 1.6 to 3 times too large."}, "notes": ["The gradients are for atoms at rest. Vzz is the tensor's principal value of largest size. A coupling is the size of eQVzz/h, for the isotope's tabulated quadrupole moment Q (Stone, IAEA, INDC(NDS)-0833, 2021). A site's number counts its element's sites in the structure's order.", "Spin–orbit coupling is left out, which can move the gradients at and beside In. In our tests it moved some heavy elements' by next to nothing, and Bi's in Bi₂Se₃ by over half.", "The gradients are those of the magnetic state, whose order, uneven filling of the orbitals or slight distortion can give a site a gradient or an asymmetry that the structure's symmetry forbids. Where it makes a site's atoms differ, the largest is given. An NQR line leaves out the hyperfine field of that order, which would split it."], "caution": "Some of these results are doubtful; see the notes after them.", "structure": {"cell": {"a": 6.476, "b": 8.898, "c": 15.395}, "sites": [["Sc", "8f", 0.25, 0.25, 0.25], ["Sc", "8g", 0.245, 0, 0], ["Zn", "8i", 0, 0, 0.1616], ["Zn", "16m", 0, 0.2425, 0.0804], ["In", "8i", 0, 0, 0.3343]], "relaxed_in": "r²SCAN", "starting_structure": "a calculated one from the Alexandria database"}, "values": {"sites": {"Sc1": {"Vzz_1e21_V_per_m2": -2.77, "asymmetry": 0.05, "isotope": "45Sc", "quadrupole_coupling_size_MHz": 14.7, "highest_NQR_line_MHz": 3.15}, "Sc2": {"Vzz_1e21_V_per_m2": -2.7, "asymmetry": 0.06, "isotope": "45Sc", "quadrupole_coupling_size_MHz": 14.4, "highest_NQR_line_MHz": 3.08}, "Zn1": {"Vzz_1e21_V_per_m2": 5.61, "asymmetry": 0.29, "isotope": "67Zn", "quadrupole_coupling_size_MHz": 16.5, "highest_NQR_line_MHz": 4.88}, "Zn2": {"Vzz_1e21_V_per_m2": 6.28, "asymmetry": 0.23, "isotope": "67Zn", "quadrupole_coupling_size_MHz": 18.5, "highest_NQR_line_MHz": 5.5}, "In": {"Vzz_1e21_V_per_m2": 12.1, "asymmetry": 0.01, "Vzz_axis": "along a", "isotope": "115In", "quadrupole_coupling_size_MHz": 225, "highest_NQR_line_MHz": 37.5}}}, "ground_state": {"method": "r²SCAN", "program": "dft", "energy_above_hull_meV_per_atom": 24, "magnetic_order": "ferromagnetic"}, "notes_on_the_results": {"notes": ["By Löwdin's projections, In's p orbital along the axis of Vzz holds 1.06 electrons, and the two across it 1.14 each on average. These counts move charge from anions to cations, so they compare only between sites with like neighbours, and to about 0.03 electron. In our tests an imbalance of under 0.2 electron followed the gradient poorly.", "At Sc1, Sc2, Zn1 and Zn2, a coarser mesh of k-points may change the gradient by up to a quarter, or by 0.04 × 10²¹ V/m² where it is small.", "The remaining notes are on the crystal's structure and ground state.", "DFT often gives a metal weak moments that the real one lacks, so this one's may not be real."]}, "run_times": {"this_property": ["r²SCAN single point with electric field gradients, 2 runs (12 atoms, spin-polarised): 14 s (384 k-points) and 65 s (1,024 k-points) on 16 vCPUs (AMD EPYC).", "r²SCAN single point (12 atoms, 384 k-points, spin-polarised): 39 s on 16 vCPUs (AMD EPYC).", "Together these used 31 vCPU-minutes."]}}